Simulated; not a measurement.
{"material": "amorphous AlBO₃ on 4H-SiC", "family": "amorphous insulators on GaN and silicon carbide", "design": {"channel": "4H-SiC", "host": "Al", "guest": "B", "share": 0.5, "nitrogen": 0}, "what": "one cell of amorphous AlBO₃", "formula": "Al26B26O78", "method": "Quenched from the melt with the learned potential PET-MAD, which also gave the vibrations, and relaxed with its cell in r²SCAN (our DFT code). The gap with vibrations is from one snapshot, so its difference from the gap at rest is noisy. A gap is at Γ. It passes over one filled level for every 20 anions, and up to as many empty ones that are spread over fewer than ten atoms. The optical permittivity is from r²SCAN in VASP.", "check_against_measurements": {"summary": "Barriers for holes were compared with 18 photoemission values from three groups, mostly of simple oxides on GaN. A change of insulator within one group's values was 0.63 eV off, against 1.03 eV for predicting no change, but among the metal oxides alone it was hardly better than predicting no change. Barriers for electrons failed the same check (1.6 eV off, no better than no change), and oxynitrides, the interface's own dipole and the other properties are unchecked.", "properties": {"barrier for holes": {"bar": "missed, with an error in a change of 0.63 eV, where 0.5 was allowed and predicting no change gives 1.03", "least_change_taken_as_resolved": "0.65 eV"}}, "failed": {"barrier for electrons": "an error in a change of 1.63 eV, against a bar of 0.50 and 1.60 for predicting no change"}}, "known_limit": "Against 12 measured cases on GaN and SiC, ten of this method's conduction edges were within about 0.8 eV, as often high as low. MgO's was about 3 eV too low, and that of an oxide of Al and Ti 1.5 eV too high. So a change in the barrier for electrons between insulators was no better than predicting none.", "caveats": ["By our own rule, a cell is partly crystallised if its cations' strongest Bragg peak is over half a perfect crystal's. Glassy ones have 0.15 to 0.4 of it, and some lie between.", "The hybrid's gaps of these glasses can miss those of real films by about 2 eV either way. Silica's is 9.9 eV against a measured 8.9 (Afanas'ev and Stesmans, 2000), and MgO's barriers on GaN are 2.3 eV for holes and 0.1 for electrons, against a measured 1.2 and 2.8 (Supardan and colleagues, 2019)."], "quench_ps": 14.1, "partly_crystallised": false, "density_g_cm3": 2.239, "optical_permittivity_zz": 2.269, "gap_ev": {"r2scan": 5.013, "hse06": 6.128, "dielectric_dependent_pbe0": 8.807, "dielectric_dependent_pbe0_with_vibrations": 8.503}, "cations": {"Al": {"anions_around": 4.231, "median_bond_angstrom": 1.79}, "B": {"anions_around": 3.038, "median_bond_angstrom": 1.378}}, "largest_force_left_ev_angstrom": 0.046, "structure_from_learned_potential": {"lattice_angstrom": [[11.836, 0.0, 0.0], [0.0, 11.836, 0.0], [0.0, 0.0, 11.836]], "sites_fractional": [["Al", 0.8761, 0.6544, 0.4121], ["Al", 0.1158, 0.5401, 0.7943], ["B", 0.091, 0.2072, 0.2066], ["O", 0.4829, 0.7041, 0.8417], ["O", 0.9387, 0.2986, 0.7162], ["Al", 0.9175, 0.1659, 0.0412], ["B", 0.7353, 0.56, 0.2606], ["Al", 0.8166, 0.7313, 0.9564], ["O", 0.2718, 0.0846, 0.6442], ["O", 0.7547, 0.701, 0.4805], ["O", 0.7488, 0.3308, 0.2181], ["Al", 0.6046, 0.4363, 0.8987], ["O", 0.393, 0.3697, 0.0916], ["O", 0.7515, 0.2215, 0.7159], ["O", 0.4874, 0.1379, 0.7676], ["O", 0.5611, 0.8646, 0.2839], ["O", 0.8952, 0.6734, 0.059], ["B", 0.4579, 0.8191, 0.8517], ["B", 0.4822, 0.2519, 0.7989], ["O", 0.813, 0.6896, 0.8111], ["Al", 0.2143, 0.5059, 0.5312], ["O", 0.6414, 0.5046, 0.577], ["O", 0.5162, 0.9005, 0.0955], ["O", 0.6306, 0.5258, 0.7773], ["O", 0.3378, 0.6937, 0.6551], ["Al", 0.7741, 0.4031, 0.0875], ["O", 0.3437, 0.8373, 0.8655], ["O", 0.9659, 0.5438, 0.4825], ["O", 0.4236, 0.1351, 0.0783], ["B", 0.2891, 0.9398, 0.4339], ["O", 0.224, 0.6186, 0.8616], ["O", 0.1822, 0.9515, 0.8951], ["O", 0.5096, 0.6972, 0.4686], ["Al", 0.9864, 0.1637, 0.6385], ["O", 0.8398, 0.877, 0.9512], ["O", 0.5595, 0.2456, 0.3619], ["B", 0.188, 0.0446, 0.5751], ["O", 0.5375, 0.8966, 0.8385], ["O", 0.2969, 0.0188, 0.3497], ["Al", 0.8817, 0.2914, 0.2765], ["Al", 0.7287, 0.8077, 0.5866], ["O", 0.8135, 0.038, 0.0755], ["B", 0.5385, 0.8235, 0.1786], ["Al", 0.6308, 0.6091, 0.476], ["O", 0.9641, 0.0413, 0.9597], ["O", 0.6934, 0.0318, 0.7451], ["O", 0.7412, 0.0728, 0.5067], ["Al", 0.3861, 0.168, 0.6474], ["B", 0.9096, 0.9428, 0.6902], ["Al", 0.0438, 0.2853, 0.8298], ["O", 0.0595, 0.6651, 0.2312], ["Al", 0.3606, 0.7048, 0.5141], ["B", 0.8154, 0.152, 0.4625], ["Al", 0.0648, 0.015, 0.8435], ["O", 0.9134, 0.631, 0.6483], ["Al", 0.5202, 0.8387, 0.4172], ["O", 0.7979, 0.1833, 0.3495], ["O", 0.6463, 0.123, 0.1609], ["B", 0.8215, 0.3138, 0.7086], ["O", 0.9905, 0.6044, 0.8314], ["O", 0.0881, 0.0943, 0.5612], ["O", 0.0007, 0.9199, 0.7513], ["O", 0.1928, 0.7397, 0.0857], ["B", 0.2927, 0.9375, 0.8944], ["O", 0.9748, 0.7622, 0.3953], ["B", 0.7706, 0.1064, 0.7162], ["O", 0.779, 0.2222, 0.0305], ["Al", 0.6677, 0.2186, 0.2723], ["Al", 0.5815, 0.0341, 0.8368], ["O", 0.0709, 0.15, 0.7785], ["B", 0.3407, 0.1107, 0.9988], ["Al", 0.211, 0.6114, 0.013], ["O", 0.8491, 0.5931, 0.2774], ["O", 0.2111, 0.9453, 0.5163], ["O", 0.9222, 0.4273, 0.1265], ["B", 0.9071, 0.6425, 0.7666], ["O", 0.366, 0.0235, 0.9274], ["O", 0.9501, 0.3858, 0.3586], ["O", 0.3928, 0.2971, 0.7334], ["O", 0.1445, 0.2981, 0.1561], ["B", 0.2534, 0.1137, 0.297], ["O", 0.9712, 0.2021, 0.1863], ["O", 0.2685, 0.6125, 0.4509], ["O", 0.3998, 0.4913, 0.7838], ["O", 0.8796, 0.0652, 0.6945], ["O", 0.6312, 0.0758, 0.9734], ["B", 0.7175, 0.1211, 0.0543], ["B", 0.8693, 0.9739, 0.993], ["O", 0.7361, 0.4325, 0.954], ["O", 0.8977, 0.2, 0.5201], ["B", 0.9962, 0.5757, 0.5946], ["B", 0.4116, 0.4742, 0.053], ["B", 0.0478, 0.7579, 0.3126], ["O", 0.3382, 0.5588, 0.0543], ["O", 0.1257, 0.4025, 0.8393], ["O", 0.639, 0.7399, 0.6739], ["B", 0.1396, 0.7483, 0.1808], ["B", 0.0183, 0.44, 0.4285], ["O", 0.9993, 0.2736, 0.9721], ["O", 0.1232, 0.417, 0.4555], ["O", 0.2513, 0.1792, 0.0072], ["O", 0.7073, 0.5362, 0.1489], ["O", 0.4463, 0.2076, 0.5235], ["O", 0.6358, 0.9002, 0.5021], ["O", 0.6706, 0.6894, 0.957], ["O", 0.1283, 0.8293, 0.266], ["O", 0.2949, 0.4255, 0.6219], ["Al", 0.6385, 0.6799, 0.8051], ["Al", 0.312, 0.2548, 0.1277], ["O", 0.8493, 0.8763, 0.6246], ["O", 0.523, 0.5032, 0.0098], ["B", 0.3607, 0.4144, 0.7117], ["O", 0.6622, 0.5511, 0.3444], ["O", 0.1006, 0.5506, 0.6372], ["Al", 0.5371, 0.0425, 0.0912], ["O", 0.5493, 0.0606, 0.4387], ["Al", 0.6048, 0.6184, 0.0696], ["Al", 0.3574, 0.6363, 0.7851], ["B", 0.645, 0.0151, 0.4815], ["Al", 0.0546, 0.3831, 0.0609], ["O", 0.3697, 0.8517, 0.4434], ["O", 0.1372, 0.1225, 0.2674], ["O", 0.095, 0.5257, 0.0597], ["O", 0.3215, 0.1966, 0.2637], ["O", 0.5412, 0.7106, 0.1591], ["Al", 0.9607, 0.5799, 0.143], ["O", 0.7784, 0.4179, 0.6945], ["B", 0.5155, 0.1767, 0.4401], ["O", 0.5489, 0.3049, 0.8677], ["B", 0.681, 0.4818, 0.6787]]}, "structure_after_r2scan": {"lattice_angstrom": [[11.833, -0.01, -0.038], [-0.01, 11.637, 0.09], [-0.038, 0.09, 12.011]], "sites_fractional": [["Al", 0.8742, 0.6482, 0.4087], ["Al", 0.1152, 0.5392, 0.7901], ["B", 0.0935, 0.2069, 0.2082], ["O", 0.4822, 0.7039, 0.8404], ["O", 0.9379, 0.298, 0.7195], ["Al", 0.9205, 0.1659, 0.0427], ["B", 0.7337, 0.5554, 0.2573], ["Al", 0.8155, 0.7302, 0.953], ["O", 0.2768, 0.0867, 0.6398], ["O", 0.7544, 0.6937, 0.4792], ["O", 0.7506, 0.3307, 0.2186], ["Al", 0.6032, 0.4389, 0.899], ["O", 0.3801, 0.38, 0.083], ["O", 0.752, 0.2169, 0.7194], ["O", 0.4926, 0.137, 0.7677], ["O", 0.5622, 0.865, 0.285], ["O", 0.8948, 0.675, 0.0565], ["B", 0.4576, 0.8193, 0.8561], ["B", 0.4835, 0.2515, 0.8009], ["O", 0.8133, 0.6891, 0.8101], ["Al", 0.2127, 0.5069, 0.5346], ["O", 0.6369, 0.501, 0.5774], ["O", 0.5115, 0.9089, 0.1011], ["O", 0.6269, 0.5259, 0.775], ["O", 0.3399, 0.6945, 0.6546], ["Al", 0.7736, 0.3964, 0.0839], ["O", 0.3426, 0.8362, 0.8674], ["O", 0.9621, 0.5378, 0.4846], ["O", 0.4226, 0.145, 0.0696], ["B", 0.2936, 0.9424, 0.4358], ["O", 0.218, 0.6246, 0.857], ["O", 0.1779, 0.9454, 0.8996], ["O", 0.5101, 0.6932, 0.4668], ["Al", 0.987, 0.1639, 0.6403], ["O", 0.831, 0.879, 0.9515], ["O", 0.5657, 0.243, 0.365], ["B", 0.1905, 0.0465, 0.5743], ["O", 0.5383, 0.8977, 0.8513], ["O", 0.3046, 0.0224, 0.3522], ["Al", 0.8853, 0.2925, 0.2736], ["Al", 0.7323, 0.8017, 0.5841], ["O", 0.8139, 0.0404, 0.0759], ["B", 0.5398, 0.8276, 0.1797], ["Al", 0.6294, 0.6012, 0.4705], ["O", 0.9624, 0.0399, 0.9604], ["O", 0.6974, 0.0235, 0.7488], ["O", 0.7419, 0.0752, 0.5078], ["Al", 0.3916, 0.1702, 0.6478], ["B", 0.9105, 0.9359, 0.6898], ["Al", 0.046, 0.2832, 0.8308], ["O", 0.0584, 0.6617, 0.2287], ["Al", 0.3625, 0.7042, 0.5155], ["B", 0.8181, 0.1545, 0.4644], ["Al", 0.0606, 0.009, 0.846], ["O", 0.9074, 0.623, 0.6492], ["Al", 0.5226, 0.8378, 0.4165], ["O", 0.8036, 0.1824, 0.3509], ["O", 0.647, 0.1273, 0.1602], ["B", 0.8207, 0.3121, 0.7111], ["O", 0.9875, 0.5954, 0.8295], ["O", 0.089, 0.0951, 0.5655], ["O", 0.9968, 0.9109, 0.7571], ["O", 0.1843, 0.7451, 0.0825], ["B", 0.2889, 0.9361, 0.8973], ["O", 0.9753, 0.7559, 0.3916], ["B", 0.773, 0.1005, 0.7176], ["O", 0.7827, 0.229, 0.0341], ["Al", 0.672, 0.2169, 0.2753], ["Al", 0.5874, 0.0347, 0.84], ["O", 0.0697, 0.1458, 0.7803], ["B", 0.3353, 0.1141, 0.997], ["Al", 0.2065, 0.6186, 0.0067], ["O", 0.8475, 0.5898, 0.2748], ["O", 0.213, 0.9478, 0.5139], ["O", 0.9222, 0.4247, 0.1267], ["B", 0.9043, 0.6368, 0.7657], ["O", 0.36, 0.0251, 0.9286], ["O", 0.9569, 0.3846, 0.3547], ["O", 0.3931, 0.2966, 0.7365], ["O", 0.1456, 0.3002, 0.1576], ["B", 0.2593, 0.1163, 0.2963], ["O", 0.9741, 0.1995, 0.186], ["O", 0.2668, 0.6146, 0.4536], ["O", 0.3925, 0.492, 0.7893], ["O", 0.8809, 0.0607, 0.6921], ["O", 0.6335, 0.0825, 0.9744], ["B", 0.7187, 0.1256, 0.0564], ["B", 0.8659, 0.9746, 0.9933], ["O", 0.7348, 0.4364, 0.954], ["O", 0.8979, 0.2046, 0.5237], ["B", 0.9918, 0.5717, 0.5949], ["B", 0.4074, 0.4847, 0.0448], ["B", 0.048, 0.7535, 0.3104], ["O", 0.3402, 0.5762, 0.0418], ["O", 0.1328, 0.3986, 0.8292], ["O", 0.64, 0.745, 0.6753], ["B", 0.1362, 0.7488, 0.1787], ["B", 0.0196, 0.4364, 0.4305], ["O", 0.0016, 0.2753, 0.9718], ["O", 0.1237, 0.414, 0.4617], ["O", 0.2437, 0.1795, 0.0089], ["O", 0.7061, 0.5339, 0.1469], ["O", 0.4548, 0.2171, 0.5287], ["O", 0.6417, 0.8962, 0.498], ["O", 0.6698, 0.6894, 0.9531], ["O", 0.1277, 0.8277, 0.2647], ["O", 0.2944, 0.4262, 0.6249], ["Al", 0.6368, 0.6818, 0.8037], ["Al", 0.3091, 0.2588, 0.1235], ["O", 0.8541, 0.8707, 0.6197], ["O", 0.5219, 0.5062, 0.0073], ["B", 0.3571, 0.415, 0.7165], ["O", 0.6616, 0.5445, 0.3412], ["O", 0.0983, 0.5524, 0.6357], ["Al", 0.5357, 0.0516, 0.0883], ["O", 0.5469, 0.0593, 0.4511], ["Al", 0.6064, 0.6198, 0.0674], ["Al", 0.3536, 0.6401, 0.7858], ["B", 0.6469, 0.0141, 0.4847], ["Al", 0.0548, 0.3833, 0.0623], ["O", 0.3736, 0.8531, 0.4471], ["O", 0.1417, 0.1234, 0.2714], ["O", 0.0944, 0.5271, 0.0557], ["O", 0.3267, 0.1987, 0.2569], ["O", 0.548, 0.7143, 0.1559], ["Al", 0.9582, 0.5794, 0.1414], ["O", 0.7747, 0.4164, 0.6967], ["B", 0.5198, 0.179, 0.4467], ["O", 0.5483, 0.305, 0.8706], ["B", 0.6774, 0.4807, 0.6789]]}, "run_times": ["r²SCAN and HSE06 on the channel's crystal in our DFT code (8 atoms): 8 s on 16 vCPUs (Intel Xeon).", "melt, quench and vibrations of the glass with PET-MAD, 6 runs (130 atoms): 977 to 2,703 s each on 4 vCPUs (AMD EPYC, Intel Xeon).", "r²SCAN relaxation of the glass in our DFT code, 6 runs (130 atoms): 220 to 573 s each on 16 vCPUs (AMD EPYC, Intel Xeon).", "levels of the glass in our DFT code, once with HSE06 and twice with dielectric-dependent PBE0, 6 runs (130 atoms): 246 to 554 s each on 16 vCPUs (AMD EPYC, Intel Xeon).", "melt and quench of the insulator on the channel with PET-MAD, 10 runs (300 atoms): 1,374 to 2,639 s each on 16 vCPUs (AMD EPYC, Intel Xeon).", "r²SCAN relaxation of the stack in our DFT code, 10 runs (396 atoms): 157 to 481 s each on 16 vCPUs (AMD EPYC, Intel Xeon)."]}